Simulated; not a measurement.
{"formula": "CuCo(SO4)2", "space_group": "P2_1/c", "property": "altermagnetism and spin splitting", "method": {"name": "r²SCAN+U (U = 2.3 eV on Co)", "program": "dft", "known_error": "Its classing of a given order agreed with a second analysis for all 137 antiferromagnets in our tests, and r²SCAN overstated the largest splitting by 40% in the one metal that we set against photoemission (Yang et al., arXiv:2405.12575)."}, "notes": ["In the calculated order, spins are opposed in all of the Co–Cu pairs at 3.39 Å and in none of the Co–Co pairs at 4.84 Å. The real crystal's pattern can be another.", "A mean splitting is over a k-mesh with points where symmetry allows no splitting, which in our tests made it typically 5% too low, and can hide most of a small one.", "The remaining notes are on the crystal's structure and ground state.", "r²SCAN+U can choose the wrong magnetic order, or give one to a crystal that really has none."], "caution": "The crystal's structure or ground state is in some doubt; see the notes after the results.", "structure": {"cell": {"a": 4.843, "b": 8.45, "c": 7.97, "beta": 122.2}, "sites": [["Cu", "2a", 0, 0, 0], ["Co", "2d", 0.5, 0, 0.5], ["S", "4e", 0.1903, 0.1828, 0.7283], ["O", "4e", 0.1201, 0.6365, 0.9486], ["O", "4e", 0.1873, 0.1379, 0.2412], ["O", "4e", 0.2355, 0.1231, 0.915], ["O", "4e", 0.4685, 0.1316, 0.716]], "relaxed_in": "r²SCAN+U (U = 2.3 eV on Co)", "starting_structure": "a guess, made by putting other elements into another crystal's structure, and relaxing or resizing it with learned potentials"}, "values": {"is_altermagnet": true, "largest_spin_moment_within_a_sphere_μB": 2.61, "wave_type": "d", "mean_splitting_in_the_top_1_eV_of_filled_states_eV": 0.02, "mean_splitting_in_the_bottom_1_eV_of_empty_states_eV": 0.002, "largest_splitting_in_those_filled_states_eV": 0.123, "is_clearly_below_other_sorts_of_order": true, "best_other_order_less_best_altermagnet_meV_per_magnetic_atom": 3.1}, "ground_state": {"method": "r²SCAN+U", "program": "dft", "energy_above_hull_meV_per_atom": 0, "magnetic_order": "antiferromagnetic"}, "notes_on_the_results": {"notes": ["It is an altermagnet, of d-wave type. No translation or inversion takes one spin's atoms to the other's, but a twofold screw rotation does. So the two spins' bands are split, with a sign that changes across two surfaces through Γ. Of the orders that were searched, the best that isn't an altermagnet lies 3.1 meV per Cu or Co atom higher. That compares the best order of each sort on the structure and k-points of the search's rougher runs, and so leaves out what each gains by relaxing. An order that alternates from cell to cell is no altermagnet. For each of the 7 distinct ways to double the cell, the one that is most like this order was also run, with no atom moved from this order's own relaxed structure. The lowest of those, which alternates across the (010) planes, lies 3.2 meV per Cu or Co atom higher. The energy that is given for the best other order counts the lowest of the doubled cells too.", "The splittings leave out spin–orbit coupling, and are between each band and the same band of the other spin at its k-point. The largest splitting found in the top 1 eV of the filled states is 0.12 eV, between −1.06 and −0.93 eV from the valence top, at a point near k = (0.25, 0.25, −0.25). Bands are paired in order of energy, which understates a splitting where they cross. Here k is in the reciprocal axes of the conventional cell.", "The remaining notes are on the crystal's structure and ground state.", "The crystal has moments on Cu, which has no U, and in our tests on such compounds the gap in r²SCAN+U was typically a third of HSE06's."]}, "run_times": {"this_property": ["r²SCAN+U single point, 8 runs (spin-polarised): from 23 s (24 atoms, 96 k-points) to 91 s (48 atoms, 48 k-points) on 16 vCPUs (AMD EPYC), summing to 8.8 min."]}}